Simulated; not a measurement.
{"material": "amorphous Ni₅₁N₂₈Si₂₁", "nominal_atomic_percent": {"N": 28.0, "Ni": 51.0, "Si": 21.0}, "how_its_cells_were_made": "The learned potential PET-MAD-S 1.6 cooled 6 melts of about 100 atoms (starting temperature 2000 to 2400 K) at 45 to 53 K/ps, with its pressure corrected to DFT's, to 45% of their starting temperature, and then to 300 K in a few ps. VASP, in r²SCAN at one k-point, without spin, then relaxed each glass's atoms and volume at 0 K. Springs keep nitrogen atoms from pairing while a cell is hot, so a real melt might lose that nitrogen as gas. So fast a quench leaves more disorder than a real glass has, and the composition may really crystallise or unmix. A quench can leave far fewer Si–N bonds than a sputtered film has.", "caution": "Some of these results are doubtful; see the notes after them.", "cell": "Number 6 of 6. One cell's values scatter about the glass's.", "atoms_in_the_cell": {"N": 28, "Ni": 51, "Si": 21}, "structure": {"method": "A learned potential's quench, relaxed in r²SCAN by VASP.", "cubic_cell_side_angstrom": 10.222, "positions_angstrom": {"N": [[6.67, 2.32, 5.45], [1.22, 3.9, 4.84], [7.45, 7.52, 0.39], [9.13, 8.55, 4.87], [9.63, 1.74, 4.94], [8.2, 3.58, 3.59], [3.33, 7.76, 1.79], [7.95, 5.22, 1.79], [8.6, 2.75, 0.75], [1.65, 1.53, 6.53], [3.85, 2.32, 5.07], [5.76, 0.44, 0.18], [5.53, 3.88, 3.19], [3.04, 1.24, 0.03], [6.98, 6.3, 3.97], [2.85, 4.61, 2.5], [7.61, 0.87, 3.27], [9.96, 3.3, 7.25], [1.91, 1.96, 2.92], [4.5, 3.13, 0.68], [7.18, 2.56, 8.56], [1.97, 3.95, 9.67], [3.88, 2.82, 7.98], [5.31, 4.58, 5.89], [1.06, 6.69, 3.33], [3.91, 7.73, 4.45], [0.3, 4.23, 2.22], [4.47, 0.79, 2.62]], "Ni": [[2.96, 4.26, 5.48], [4.33, 7.33, 7.8], [0.45, 0.8, 3.46], [0.37, 5.9, 7.6], [8.89, 5.92, 9.35], [0.32, 3.77, 8.93], [1.06, 5.88, 5.02], [4.73, 9.24, 5.21], [1.47, 1.02, 1.24], [8.98, 10.05, 9.73], [0.89, 0.06, 7.67], [2.52, 5.6, 9.05], [9.47, 10.19, 5.56], [8.59, 4.44, 7.42], [4.53, 9.11, 1.76], [6.83, 9.23, 0.76], [0.14, 7.91, 6.15], [2.79, 8.96, 3.44], [3.02, 6.41, 3.3], [6.7, 0.5, 6.13], [0.39, 8.32, 3.76], [7.42, 7.24, 2.23], [3.5, 9.7, 7.21], [9.83, 6.09, 2.47], [8.45, 9.45, 3.36], [6.58, 5.72, 8.18], [4.78, 6.63, 1.47], [5.57, 7.48, 3.74], [5.6, 3.7, 9.33], [4.99, 9.25, 9.37], [9.71, 8.17, 8.36], [6.8, 5.68, 0.32], [8.99, 1.83, 8.05], [6.09, 10.15, 3.29], [0.94, 9.22, 10.03], [3.17, 7.78, 10.16], [6.44, 3.46, 7.09], [6.78, 0.73, 8.82], [1.44, 7.65, 1.69], [1.95, 10.22, 5.38], [9.21, 7.88, 0.67], [7.59, 8.44, 6.11], [4.27, 4.75, 7.52], [1.27, 4.97, 0.79], [7.27, 8.04, 8.74], [8.68, 6.79, 4.64], [8.34, 0.86, 1.58], [1.89, 7.95, 8.04], [2.56, 7.95, 5.67], [4.38, 6.27, 5.52], [6.75, 5.91, 5.81]], "Si": [[2.81, 9.99, 9.26], [7.02, 4.76, 3.2], [3.2, 1.13, 3.81], [8.47, 9.91, 7.57], [5.31, 3.2, 4.79], [3.37, 1.7, 6.73], [8.47, 6.63, 7.14], [0.53, 2.68, 5.86], [2.49, 6.05, 6.84], [7.86, 3.78, 9.65], [5.72, 9.11, 7.28], [0.78, 6.88, 9.8], [4.56, 1.37, 1.0], [10.17, 9.61, 1.78], [8.04, 2.13, 4.42], [9.93, 1.77, 10.17], [3.26, 2.85, 9.59], [4.76, 5.99, 9.53], [8.92, 3.79, 2.06], [1.6, 3.65, 3.16], [4.44, 4.42, 1.93]]}}, "density": {"method": "The volume that VASP's r²SCAN gave after the learned potential's quench.", "known_error": "Against 31 measured amorphous metals it was 3% high on average, and its root-mean-square error in a change was 9%.", "g_per_cm3": 6.18}, "resistivity": {"method": "Calculated by the Kubo–Greenwood formula, in r²SCAN without spin, by our plane-wave PAW DFT code, at 500 eV on a shifted 3×3×3 mesh. The formula's delta function is broadened to a half-width of 0.1 eV at 1/e of its height. The conductivity is averaged over the axes. The structure is VASP's relaxed one, with no thermal motion, so the temperature enters only by the Fermi function. Spin–orbit coupling, localisation beyond the cell, and a real sample's impurities, voids and surfaces are left out.", "known_error": "It narrowly missed our bar on 93 measured amorphous metals with under 40% of Mn, Fe and Co. It was about 10% low on average, and the root-mean-square error of the logarithm was 26% (32% among films), against 53% for one constant. By a split made afterwards, the 71 that are based on transition metals give 21% against 28%, with 83% of clearly different pairs in the right order, where our bar is 85%. All ten that measure over 300 µΩ cm came out at 0.4 to 0.7 of that. Only one of the 93 held nitrogen, and none was a boride or phosphide of an early transition metal.", "at_300_k_microohm_cm": 280.0, "at_other_broadenings_microohm_cm": {"0.05 eV": 301.0, "0.2 eV": 286.0, "0.4 eV": 269.0}, "notes_on_the_results": {"cautions": ["The ten checked alloys that were calculated at over 200 µΩ cm came out at 0.5 to 1.4 of their measured values, and mostly too low."]}}, "density_of_states": {"method": "Our sums over the same levels, in r²SCAN without spin, by our plane-wave PAW DFT code, each broadened by exp(−x²/s²) with s = 0.15 eV, and counting both spins.", "known_error": "It wasn't checked against measurements. A measured Sommerfeld coefficient is larger than the bare one, by the electrons' coupling to vibrations and spins.", "at_the_fermi_level_per_ev_and_atom": 0.54}, "notes_on_the_results": {"caution": ["Some or all of this alloy's cells have partly unmixed, into domains about as wide as a cell. So the values can depend on the cell's size, and needn't be a uniform glass's."]}, "run_times": ["r²SCAN ground state and Kubo–Greenwood sums in our DFT code (100 atoms): 141 s on 16 vCPUs (AMD EPYC)."]}